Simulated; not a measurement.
{"material": "bilayer CaThBr₆", "family": "bilayers of layered halides, oxides and other crystals", "design": {"layer": "CaThBr6"}, "joint": "bilayer CaThBr₆", "method": "Two layers in vacuum, at 0 K, with their atoms and lattice relaxed in r²SCAN+rVV10 (PAW, 500 eV, and 700 eV for the lattice). They are also pressed up to 1.2 Å closer and relaxed again, and the lower minimum is kept. Stiffnesses are those between the layers' centres of mass, with each plane of atoms free to move as a whole, and that for shear is the mean of two directions. The parted layers keep the joint's lattice. Where a crystal has two unlike gaps that alternate, only one is calculated. Band gaps are found on a k-mesh, where any spin–orbit shift is r²SCAN's, and any shift to HSE06 is interpolated from a mesh that may be coarser. Energies and forces have no spin–orbit coupling or dipole correction. No other stacking, magnetic order or charge-density wave is sought.", "check_against_measurements": {"summary": "The gap was compared with those of 43 bulk crystals (Crystallography Open Database), 36 of them with halogens outermost. On the 40 that gave a value it was 0.02 Å too wide on average, and 0.11 Å off in a change between two of them, against 1.0 Å for predicting none. Only three had gaps under 2 Å, which came out about 0.16 Å too narrow, and without them the error is 0.09 Å against 0.46. All but one had at most 8 atoms in a layer's cell, as only half of the list does. The comparison leaves out hydroxides, which are unchecked, and five layers with pnictogens outermost that had been compared earlier, one of which was 1.1 Å wider than its bulk crystal. The stiffnesses were compared with 13 crystals' each, nearly all from a bulk crystal's elastic constants or vibrations, which needn't be a bilayer's. A change in the shear stiffness was off by a factor of 2.3, against 2.7 for predicting none, and one in the normal stiffness by a factor of 2.6, which is no better than predicting none. Without that same pnictogen the factors are 1.5 and 1.9. The work of separation is unchecked.", "properties": {"gap between the layers": {"bar": "met", "least_change_taken_as_resolved": "0.35 Å"}}, "failed": {"normal stiffness": "an error in a change of 0.96 in the logarithm, against a bar of 0.25 and 0.88 for predicting no change"}}, "start": "The layers began as they lie in a library's structure of the crystal, in space group 51, which a learned potential had relaxed. Their gap began at 2.54 Å. Once relaxed, they were pressed 0.5 Å closer and relaxed again, which led to the same energy, within 0.002 J/m².", "spins": "The calculation has no spin polarisation, since parallel spins didn't lower the energy of one layer, as it began, by over 5 meV a cell.", "k_mesh": [13, 6], "values": {"normal_stiffness_GPa_per_nm": 49.9, "breathing_mode_per_cm": 28.6, "breathing_mode_share_of_rigid_motion": 0.95, "shear_stiffness_GPa_per_nm": 43.4, "shear_modes_per_cm": [25.7, 27.8], "gap_between_outermost_nuclei_angstrom": 1.658, "nearest_atoms": "Br–Br", "nearest_distance_angstrom": 3.54, "work_of_separation_J_per_m2": 0.347, "rigid_pull_angstrom_and_J_per_m2": [[-0.3585, 0.083], [-0.1785, 0.0167], [0.0015, 0.0], [0.1815, 0.0117], [0.3615, 0.0388], [0.5415, 0.0733], [0.7215, 0.1102], [0.9015, 0.1466], [1.0815, 0.1808]], "one_layer_as_it_lies_in_the_joint": {"method": "HSE06 plus r²SCAN's spin–orbit shift", "band_gap_eV": 3.04}, "bilayer": {"method": "HSE06 plus r²SCAN's spin–orbit shift", "band_gap_eV": 3.26}}, "structure_before_relaxing": {"lattice_angstrom": [[4.1798, 0.0, 0.0], [0.0, 9.2209, 0.0], [0.0, 0.0, 25.92]], "symbols": ["Ca", "Br", "Br", "Br", "Br", "Br", "Th", "Br", "Ca", "Br", "Br", "Br", "Br", "Br", "Th", "Br"], "positions_angstrom": [[2.09, 2.305, 9.747], [0.0, 2.305, 11.69], [0.0, 4.117, 8.224], [2.09, 5.294, 10.854], [0.0, 0.494, 8.224], [2.09, 8.537, 10.854], [0.0, 6.916, 9.398], [2.09, 6.916, 7.345], [2.09, 6.916, 16.173], [0.0, 8.727, 17.696], [0.0, 6.916, 14.23], [0.0, 5.104, 17.696], [2.09, 0.684, 15.066], [2.09, 3.927, 15.066], [0.0, 2.305, 16.522], [2.09, 2.305, 18.575]], "layer": [0, 0, 0, 0, 0, 0, 0, 0, 1, 1, 1, 1, 1, 1, 1, 1]}, "structure": {"lattice_angstrom": [[4.2039, 0.0, 0.0], [0.0, 9.0876, 0.0], [0.0, 0.0, 25.92]], "symbols": ["Ca", "Br", "Br", "Br", "Br", "Br", "Th", "Br", "Ca", "Br", "Br", "Br", "Br", "Br", "Th", "Br"], "positions_angstrom": [[2.102, 2.272, 10.115], [0.0, 2.272, 12.13], [0.0, 4.036, 8.711], [2.102, 5.151, 11.295], [0.0, 0.508, 8.711], [2.102, 8.48, 11.295], [0.0, 6.816, 9.992], [2.102, 6.816, 7.942], [2.102, 6.816, 15.803], [0.0, 8.58, 17.207], [0.0, 6.816, 13.788], [0.0, 5.052, 17.207], [2.102, 0.607, 14.624], [2.102, 3.937, 14.624], [0.0, 2.272, 15.927], [2.102, 2.272, 17.976]], "layer": [0, 0, 0, 0, 0, 0, 0, 0, 1, 1, 1, 1, 1, 1, 1, 1]}, "run_times": ["r²SCAN+rVV10 single points, 2 runs (8 atoms): 19 to 21 s each on 16 vCPUs (AMD EPYC, Intel Xeon).", "r²SCAN+rVV10 relaxation of the lattice in the DFT code, 2 runs (16 atoms): 131 to 173 s each on 16 vCPUs (AMD EPYC).", "r²SCAN+rVV10 relaxation, 3 runs (8 to 16 atoms): 12 to 102 s each on 16 vCPUs (AMD EPYC, Intel Xeon).", "r²SCAN+rVV10 single points, 9 runs (16 atoms): 50 to 253 s each on 16 vCPUs (AMD EPYC, Intel Xeon).", "r²SCAN+rVV10 band edges, 4 runs (8 to 16 atoms): 7 to 15 s each on 16 vCPUs (AMD EPYC).", "r²SCAN spin–orbit band edges (8 atoms): 40 s on 16 vCPUs (AMD EPYC).", "HSE06 band edges, 2 runs (8 to 16 atoms): 120 to 190 s each on 16 vCPUs (AMD EPYC).", "r²SCAN spin–orbit band edges (16 atoms): 55 s on 60 vCPUs (AMD EPYC)."]}